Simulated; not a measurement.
{"formula": "Ta3N5", "space_group": "Cmcm", "property": "point defect", "of": {"defect": "Sn on Ta's site", "site": ["Ta", "8f", 0, 0.1334, 0.56]}, "method": {"name": "r²SCAN supercell at one k-point, searched from several starting structures in PBEsol, corrected for its size, and set against HSE06's band edges, with the energies of the states that are stable or nearly so from a larger supercell of 160 atoms", "program": "VASP 6.6.1, with our DFT code for the band edges and the permittivity, and pydefect 0.10.1 for the correction", "known_error": "Twenty-four acceptors' levels were 0.26 eV from measured ones on average, and mostly too deep; formation energies were 0.5 eV off for Schottky and Frenkel pairs, nearly all in halides, and a like calculation of neutral oxygen vacancies was 0.8 eV off; those tests had no larger supercell, with which 21 acceptors' error fell from 0.22 to 0.16 eV."}, "notes": ["The remaining notes are on the crystal's structure and ground state.", "The gap in r²SCAN is typically 20 to 30% too narrow, by our tests."], "caution": "Some of these results are doubtful; see the notes after them.", "structure": {"cell": {"a": 3.873, "b": 10.26, "c": 10.296}, "sites": [["Ta", "4c", 0, 0.1968, 0.25], ["Ta", "8f", 0, 0.1334, 0.56], ["N", "4c", 0, 0.7631, 0.25], ["N", "8f", 0, 0.047, 0.1188], ["N", "8f", 0, 0.3079, 0.0741]], "relaxed_in": "r²SCAN", "starting_structure": "a measured one from the Crystallography Open Database"}, "values": {"host_band_gap_eV": 2.24, "stable_charges": [3, -1], "transition_levels": [{"charges": "+3/-1", "above_valence_band_eV": 0.43, "below_conduction_band_eV": 1.8}], "formation_energy_with_fermi_level_at_valence_band_top_eV": {"+3": 2.96, "+2": 3.74, "-1": 4.7}, "formation_energy_with_fermi_level_in_mid_gap_eV": 3.58, "growth_for_these_energies": {"chemical_potentials_from_elements_at_0_K_eV": {"Sn": 0.0, "Ta": -1.7}, "in_equilibrium_with": ["elemental Sn", "solid TaN from the Materials Project"]}}, "ground_state": {"method": "r²SCAN", "program": "our DFT code", "energy_above_hull_meV_per_atom": 0, "magnetic_order": "none"}, "notes_on_the_results": {"notes": ["Charges from +3 to −1 were calculated, in a supercell of 80 atoms whose images lie 10.3 Å apart. There, at one mean-value k-point, away from Γ, VASP relaxed 53 defect structures with PBEsol, and then, with r²SCAN, the best at each charge that the defect held. A relaxation stops, often at its first step in the second functional, once it is predicted to gain under 4 meV more in the first or 8 meV in the second, and that gain is counted. One that runs out of steps may have up to 50 meV left. The size correction (after Kumagai and Oba) uses a static permittivity of 33 to 56 by axis. Each of two sites of Ta had its own search through the charges. The numbers here are for the site Ta2, on which the defect costs least in r²SCAN, to within 0.05 eV, at a charge of +3.", "Aligned by the mean electrostatic potential, HSE06's valence-band top lies 0.43 eV below r²SCAN's, and its conduction-band bottom 0.22 eV above r²SCAN's, whose gap is 1.58 eV with the supercell's settings. These values leave out spin–orbit coupling, which hardly changes the ground state's gap. Unless it is said below, a deep level stays put while those edges move, so its depth changes by that edge's shift.", "With r²SCAN, VASP also relaxed the states that are stable or nearly so in a larger supercell, of 160 atoms whose images lie 12.9 Å apart, and corrected them likewise. That changed their energies by +0.10 eV at +3, −0.03 eV at +2, −0.05 eV at +1, +0.04 eV at 0 and +0.01 eV at −1. The results include those changes, while the structures and any other state's energy are the first cell's. Counting from the valence-band top, the first cell alone gave (+3/−1) at 0.46 eV.", "The level (+3/−1) takes more than one electron at once (negative U), and there the charge +2 lies 0.34 eV higher, +1 lies 1.12 eV higher and 0 lies 0.33 eV higher with its hole self-trapped (and its self-interaction taken out).", "At a charge of −1, it has 6 N at 2.02 to 2.36 Å, where Ta had 6 N at 1.95 to 2.26 Å. At a charge of +3, it has 5 N at 2.02 to 2.20 Å, where Ta had 6 N at 1.95 to 2.26 Å (of which 1 N is now 2.49 Å away), and one N atom has moved 1.5 Å off its site, and two N have formed a bond of 1.25 Å.", "By these energies the crystal can't form from N₂ at 1000 K and 1 bar (−1.03 eV for N), so the growth that needs the least of that gas is taken, whether or not it is the best.", "The spin isn't settled, since in the first supercell, with two unpaired electrons the charge of +3 lies only about 0.15 eV higher than with none.", "The levels on the other site are only for information, and are from r²SCAN's energies in the first supercell, counted from HSE06's valence-band top. On Ta1 it costs 0.16 eV less in mid-gap, and has (0/−1) shallow, under 0.01 eV from the valence-band top by a hydrogen-like model.", "These further numbers aren't settled. The distortion that traps the hole costs 0.56 eV, so that its light would peak at 1.57 eV.", "With the Fermi level at the valence-band top, the formation energy is 4.95 eV at a charge of +1 and 4.59 eV at 0. By these runs those charges are never stable.", "Each charge's spin was chosen at a k-point that splits degenerate levels, and in PBEsol unless another came close there, so a higher one may be the true one. This Sn has no valence electron left to give once the defect's charge is −1, so at +3 the further holes are on the host's atoms. Only the nearest neighbours are listed, so longer bonds may be left out. An element's sites are numbered in the order in which the structure lists them.", "The functionals r²SCAN, HSE06 and DD-RSH-CAM agree that this defect can turn positive (a donor level) or negative (an acceptor level), but not on its charges: in r²SCAN it is stable at a charge of +3 and −1; in HSE06 and DD-RSH-CAM at +3, +2 and −1. A level counts here however deep it is, and needn't dope the crystal. Of the levels that can be compared, (+2/−1) differs most: HSE06 and DD-RSH-CAM put it 23% and 27% of the way up their gaps, and differ by 4% of the gap. These results aren't independent: each hybrid starts from r²SCAN's structures and spins and tries no other charge, and r²SCAN takes HSE06's band edges.", "Across a series of dopants on Ta's site in this crystal, r²SCAN and HSE06 agree on the trend of the levels that both give as values. Among 7 dopants, 10 pairs of those levels have the same charges and lie at least 5% of the gap apart in some functional, and both put 10 of these pairs in the same order. That leaves out any level that one of them doesn't settle, on which they may agree less. On whether a dopant can turn positive, negative, both or neither anywhere in the gap, they agree for 10 of the 10 whose stable charges both give. DD-RSH-CAM has too few of those levels to be compared."]}, "run_times": {"this_property": ["Our DFT code, r²SCAN single point (16 atoms, 48 k-points): 7 s on 4 vCPUs (AMD EPYC).", "Our DFT code, HSE06 single point with band energies (16 atoms, 81 k-points, bands at 10 k-points): 2.4 min on 16 vCPUs (AMD EPYC).", "Our DFT code, r²SCAN single point with band energies (16 atoms, 96 k-points, bands at 4 k-points): 10 s on 4 vCPUs (AMD EPYC).", "Our DFT code, r²SCAN DFPT Γ-point phonons, permittivity and Born charges with their ground state (16 atoms, 80 k-points, further k-points of its own for the field's response): 58 s on 16 vCPUs (Intel Xeon).", "pydefect, finite-size charge corrections, 63 runs: 2 to 4 s each on 4 vCPUs, summing to 2.6 min.", "Its runs, timed or not, include those on the perfect crystal, and any on an element, but not those behind its hull of competing phases."]}}